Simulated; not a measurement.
{"title": "Diffusion of Al through Mo₂C, by Mo vacancies", "series": ["Al in conducting carbides, on a metal's site", "Guests in Mo₂C, on the Mo site"], "method": "Plane-wave PAW DFT in our DFT code, in a neutral periodic cell of the ideal crystal, of fixed size, at 0 K, with no zero-point energy or spin–orbit coupling. The learned potential PET-OMat-S 1.0 proposed starting structures, and gives none of the values. r²SCAN relaxed them with quicker settings: a 2×2×2 k-mesh, a smearing of 0.2 eV, coarser grids, larger cores for a host's late metals, and plane waves that fade out around 390 eV. r²SCAN's energies are single points at those structures, on a 6×6×5 mesh (interpolated from a coarser one) with that cutoff at 450 eV and a search for lower electronic and magnetic states, and are extrapolated from a smearing of 0.1 eV to none. PBEsol, RPBE and optB86b-vdW gave single points on the coarse mesh, with spin only where r²SCAN has moments and with those structures stretched to each one's own lattice, and take r²SCAN's correction for the mesh. HSE06 did likewise at r²SCAN's lattice, for r²SCAN's lowest form and highest saddle alone, though a hybrid on so coarse a mesh is unreliable in a conductor.", "search": "The potential found 52 forms and tried 150 paths between them. r²SCAN then made 25 relaxations, screened the saddles that could matter by single points, and made 19 climbing-image elastic bands, from bent starts. No saddle's vibrations were calculated. The search allows one vacancy, within 5.6 Å of the guest, and at most one host atom on a wrong site, so it leaves out clusters of vacancies. This is diffusion through the perfect lattice, while in a real film grain boundaries are often much faster.", "definitions": "The migration barrier is the highest saddle of the lowest path found on which the guest can travel without end, over the defect's lowest form. The pair has to travel as a whole, so the vacancy must also get round the guest, or leave it and come back. A binding energy is positive where the two attract. The activation energies are the highest saddle over the lone guest on its site, with and without the cost of making the vacancy, and hold at low temperature while few guests are paired. But where a vacancy costs less than the binding energy, most guests on these sites are paired in equilibrium, so the one with equilibrium vacancies counts from the pair, and equals the migration barrier. Clusters aren't allowed for. A guest that prefers another sort of site has to pay that difference too. A removed host atom goes to a reservoir at either of two limits. Each is where the host meets that pure element (body-centred cubic Mo; diamond) or, if that comes first, where the other element's vacancies cost nothing. Each method has its own limits, which are named as in r²SCAN. These are outer bounds, which ignore antisites, the host's other compounds and any that the guest would form. A relaxation volume is by how much the defect would swell the crystal at a fixed shape (which the bulk modulus also assumes), and directions are on the conventional cell's three axes.", "known_errors": "Against measurements, the main method's activation energies with equilibrium vacancies, taken at a pure element's chemical potential or midway between the two and not at these records' narrower limits, were 51% off on average (2.25 eV, and at worst 101% too high, for Mo in MoSi₂) for 10 cases in TiC, ZrC, NbC, NiAl, MoSi₂, TiSi₂, CoSi₂ and TiN, and 9 were too high. That misses our mark for the values. The other functionals erred alike. The cell's size and the search's limits explain a part. The rest, which wasn't tested, is probably that real samples are off stoichiometry, and diffuse by clusters of defects or along boundaries. So diffusion in a real film may be many decades faster. The barrier wasn't checked apart from the other terms. In tests, a final mesh 1.6 times as dense moved 9 barriers by 0.01 eV on average (0.4% of their size, and 0.03 eV at most), and 21 vacancies' formation energies by 0.03 eV on average (1.4% of their size, and 0.13 eV at most). Cells of twice the size moved 14 barriers by 0.09 eV on average (3.0% of their size, and 0.39 eV at most), and 12 vacancies' formation energies by 0.07 eV on average (2.3% of their size, and 0.29 eV at most). VASP in our DFT code's place moved 7 barriers by 0.01 eV on average (0.3% of their size, and 0.02 eV at most), and 4 vacancies' formation energies by 0.01 eV on average (0.3% of their size, and 0.02 eV at most). The search can miss a lower path or form. Of 53 routes that a test searched again, twice as hard and with other potentials, 4 ended with a saddle or a resting form over 0.1 eV lower, and 2 with one that much higher, by up to 23% of the barrier. Binding energies are less sure in proportion. The denser mesh moved 7 of them by 0.03 eV on average (9% of their size, and 0.06 eV at most), and the larger cells moved 10 by 0.04 eV (10%, and 0.14 eV at most).", "host": {"name": "Mo₂C", "structure": "anti-α-PbO₂ type", "space_group": "Pbcn (60)", "r²SCAN lattice constants, Å": [4.725, 6.052, 5.209], "r²SCAN bulk modulus, GPa": 308, "supercell": "144 sites, at least 12.05 Å from their images", "formation energy, eV per atom": {"r²SCAN": -0.17, "PBEsol": -0.2, "RPBE": -0.18, "optB86b-vdW": -0.19}, "r²SCAN mean Bader charges, e": {"Mo": 0.8, "C": -1.61}, "r²SCAN chemical potentials, in eV from the pure elements'": {"Mo-rich": {"Mo": 0.0, "C": -0.51}, "C-rich": {"Mo": -0.25, "C": 0.0}}}, "values": {"migration barrier, eV": {"r²SCAN": 2.61, "PBEsol": 2.73, "RPBE": 2.57, "optB86b-vdW": 2.59, "HSE06": 2.7}, "vacancy's formation energy, eV": {"against pure Mo": {"r²SCAN": 2.52, "PBEsol": 2.93, "RPBE": 2.46, "optB86b-vdW": 2.77}, "Mo-rich": {"r²SCAN": 2.52, "PBEsol": 2.93, "RPBE": 2.46, "optB86b-vdW": 2.77}, "C-rich": {"r²SCAN": 2.27, "PBEsol": 2.63, "RPBE": 2.19, "optB86b-vdW": 2.49}}, "activation energy with equilibrium vacancies, eV": {"Mo-rich": {"r²SCAN": 5.05, "PBEsol": 5.57, "RPBE": 4.94, "optB86b-vdW": 5.27}, "C-rich": {"r²SCAN": 4.79, "PBEsol": 5.27, "RPBE": 4.67, "optB86b-vdW": 4.99}}, "binding energy of the lowest pair, eV": {"r²SCAN": 0.09, "PBEsol": 0.09, "RPBE": 0.09, "optB86b-vdW": 0.1}, "activation energy at a fixed concentration of vacancies, eV": {"r²SCAN": 2.52, "PBEsol": 2.64, "RPBE": 2.48, "optB86b-vdW": 2.49}, "r²SCAN binding energy of a pair 5.65 Å apart, partly with the quicker settings, eV": 0.0, "the path's highest hop that moves the guest": {"in which": "the guest moves 2.75 Å", "its top over the lowest pair, eV": {"r²SCAN": 2.39, "PBEsol": 2.64, "RPBE": 2.36, "optB86b-vdW": 2.48}}, "directions": "That barrier is for travel along [1 0 1] or any equivalent. A vacancy that goes further than 5.6 Å from the guest wasn't tried, and might open more directions at that barrier.", "migration barrier within the (0 1 0) plane or any equivalent (an upper bound), eV": {"r²SCAN": 2.64, "PBEsol": 2.75, "RPBE": 2.67, "optB86b-vdW": 2.64}, "migration barrier in all three dimensions (an upper bound), eV": {"r²SCAN": 2.65, "PBEsol": 2.83, "RPBE": 2.67, "optB86b-vdW": 2.7}, "agreement": "r²SCAN, PBEsol, RPBE and optB86b-vdW put the migration barrier from 2.57 to 2.73 eV, a spread of 6% of r²SCAN's value."}, "rates": {"about": "Each is log₁₀ of a rate in s⁻¹, as ν exp(−E/kT) with that functional's energy. ν is 3.9 THz, the frequency in a sine-shaped well of the limiting hop's r²SCAN height, length and mass. That leaves out the entropy and the number of equivalent hops, which can add two or more decades, and an error of 0.1 eV is 0.75 decades at 400 °C.", "one pair's passages over the highest saddle": {"100 °C": {"r²SCAN": -22.7, "PBEsol": -24.3, "RPBE": -22.1, "optB86b-vdW": -22.4}, "400 °C": {"r²SCAN": -7.0, "PBEsol": -7.8, "RPBE": -6.6, "optB86b-vdW": -6.8}, "800 °C": {"r²SCAN": 0.3, "PBEsol": -0.2, "RPBE": 0.5, "optB86b-vdW": 0.4}}}, "the lowest form, in r²SCAN": {"form": "The guest is on a site of Mo, 0.09 Å from its centre. Empty site: Mo (3.0 Å from the guest).", "guest's nearest atoms' distances, Å": {"C": [2.05, 2.11, 2.13]}, "guest's Bader charge, e": 2.08, "guest's Bader volume, Å³": 5.7, "guest's moment, μB": 0.0, "relaxation volume, Å³": -5.5, "atoms around the guest (x y z from it, Å)": "C -1.19 -0.11 1.67; C 1.07 -1.57 -0.93; C -1.24 1.44 -0.95; Mo 2.26 1.43 0.79; Mo -0.10 1.40 2.51; Mo 2.22 -0.03 -1.84; Mo -2.35 -1.55 0.79; Mo 2.33 -1.66 0.73; Mo -2.47 1.47 0.76; Mo -0.12 2.99 -0.06; Mo -0.09 -3.05 -0.05; Mo -0.08 1.46 -2.68; Mo -2.46 -0.01 -1.82; Mo -0.09 -1.59 -2.68"}, "the highest saddle, in r²SCAN": {"on a hop in which": "an atom of Mo moves 2.88 Å", "that atom's nearest atoms' distances, Å": {"C": [2.02, 2.11, 2.61], "Mo": [2.52]}, "guest's nearest atoms' distances, Å": {"C": [2.08, 2.11, 2.13], "Mo": [2.71]}, "guest's Bader charge, e": 2.04, "guest's Bader volume, Å³": 5.9, "guest's moment, μB": 0.0, "relaxation volume, Å³": -3.2, "atoms around the guest (x y z from it, Å)": "C -1.17 0.15 1.72; C 1.17 -1.52 -0.87; C -1.24 1.46 -0.92; Mo -0.71 2.51 0.72; Mo -2.30 -1.45 0.88; Mo 2.32 0.03 -1.73; Mo 2.37 -1.50 0.83; Mo 2.33 1.55 0.86; Mo 0.01 1.48 -2.59; Mo -2.41 0.05 -1.78; Mo -0.01 -1.56 -2.57; Mo 0.00 -3.01 0.04; Mo -0.03 -1.52 2.68; Mo 0.11 1.41 2.82"}, "path": {"about": "Energies here are r²SCAN's with the quicker settings, over form A, which is the lowest with the final ones. These hops can be repeated without end, and each round advances the guest by 7.03 Å along [1 0 1] on average.", "forms": {"A": {"energy, eV": 0.0, "form": "The guest is on a site of Mo, 0.09 Å from its centre. Empty site: Mo (3.0 Å from the guest)."}, "B": {"energy, eV": 0.03, "form": "The guest is on a site of Mo, 0.08 Å from its centre. Empty site: Mo (3.0 Å from the guest)."}, "C": {"energy, eV": 0.1, "form": "The guest is on a site of Mo, 0.17 Å from its centre. Empty site: Mo (2.9 Å from the guest)."}, "D": {"energy, eV": 0.25, "form": "The guest is on a site of Mo, 0.12 Å from its centre. Empty site: Mo (2.8 Å from the guest)."}, "E": {"energy, eV": 0.26, "form": "The guest is on a site of Mo, 0.07 Å from its centre. Empty site: Mo (4.2 Å from the guest)."}, "F": {"energy, eV": 0.09, "form": "The guest is on a site of Mo, 0.15 Å from its centre. Empty site: Mo (2.9 Å from the guest)."}, "G": {"energy, eV": 0.14, "form": "The guest is on a site of Mo, 0.2 Å from its centre. Empty site: Mo (2.8 Å from the guest)."}, "H": {"energy, eV": 0.1, "form": "The guest is on a site of Mo, 0.05 Å from its centre. Empty site: Mo (2.9 Å from the guest)."}}, "hops": [{"from": "B", "to": "C", "in which": "the guest moves 2.88 Å", "top, eV": 1.09}, {"from": "C", "to": "D", "in which": "an atom of Mo moves 2.88 Å", "top, eV": 2.6}, {"from": "D", "to": "D", "in which": "the guest moves 2.75 Å", "top, eV": 2.37}, {"from": "D", "to": "C", "in which": "an atom of Mo moves 2.88 Å", "top, eV": 2.6}, {"from": "C", "to": "E", "in which": "an atom of Mo moves 2.82 Å", "top, eV": 2.57}, {"from": "E", "to": "F", "in which": "an atom of Mo moves 2.89 Å", "top, eV": 2.47}, {"from": "F", "to": "G", "in which": "the guest moves 2.72 Å", "top, eV": 0.97}, {"from": "G", "to": "H", "in which": "an atom of Mo moves 2.88 Å", "top, eV": 2.36}, {"from": "H", "to": "H", "in which": "the guest moves 2.97 Å", "top, eV": 0.98}, {"from": "H", "to": "G", "in which": "an atom of Mo moves 2.88 Å", "top, eV": 2.36}, {"from": "G", "to": "F", "in which": "the guest moves 2.72 Å", "top, eV": 0.97}, {"from": "F", "to": "E", "in which": "an atom of Mo moves 2.89 Å", "top, eV": 2.47}, {"from": "E", "to": "C", "in which": "an atom of Mo moves 2.82 Å", "top, eV": 2.57}, {"from": "C", "to": "B", "in which": "the guest moves 2.88 Å", "top, eV": 1.09}]}, "run_times": ["r²SCAN relaxation of the perfect supercell, in our DFT code (144 atoms): 133 s on 16 vCPUs (AMD EPYC).", "r²SCAN single points at the full cutoff, on the fine mesh with a search for lower electronic states, and on the coarse mesh, in our DFT code, 11 runs (143 to 144 atoms): 696 to 1,153 s each on 32 vCPUs (AMD EPYC, Intel Xeon).", "single points in PBEsol, RPBE, optB86b-vdW, in our DFT code, 4 runs (143 to 144 atoms): 252 to 4,574 s each on 8 vCPUs (AMD EPYC).", "relaxations of a reference crystal or molecule in each functional, in our DFT code, 8 runs (1 to 12 atoms): 5 to 66 s each on 8 vCPUs (AMD EPYC, Intel Xeon).", "a search for forms and paths with the learned potential PET-OMat-S 1.0, which only proposes structures (143 atoms): 1,597 s on 8 vCPUs (AMD EPYC).", "a stretch of the search for the lowest path, which is many r²SCAN relaxations and elastic bands, in our DFT code, 6 runs (143 atoms): 1,619 to 3,434 s each on 16 vCPUs (AMD EPYC).", "r²SCAN single points at the full cutoff, on the fine mesh with a search for lower electronic states, and on the coarse mesh, in our DFT code, 3 runs (143 atoms): 1,673 to 1,865 s each on 16 vCPUs (AMD EPYC, Intel Xeon).", "single points in HSE06, in our DFT code (143 atoms): 61 s on one H200.", "a search for single sites' forms with the learned potential PET-OMat-S 1.0, which only proposes structures, 2 runs (143 to 144 atoms): 70 to 343 s each on 4 vCPUs (AMD EPYC, Intel Xeon).", "r²SCAN relaxations of one site, in our DFT code, 2 runs (143 to 144 atoms): 112 to 1,645 s each on 8 vCPUs (AMD EPYC)."]}